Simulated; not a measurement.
{"formula": "CaMg5Zn2", "space_group": "Immm", "property": "optical response and colour of a metal", "method": {"name": "r²SCAN", "program": "dft", "known_error": "In our tests on 21 metals, its reflectance near 633 nm missed the measured one by 4 percentage points in the median, but by 19 to 28 in copper, TiN and AuAl₂, and in an earlier test by 38 in VN."}, "notes": ["The spectrum is that of independent particles, without local fields or spin–orbit coupling. The free electrons' damping isn't calculated, but taken as 0.1 eV. The transitions between bands are smeared by 0.1 eV, and their lifetimes, which would smooth peaks and dips, are left out.", "A reflectance is a flat surface's at normal incidence, and the colour is that of its mirror reflection in daylight. They and ε are means over polarisations. The film is free-standing and has that mean ε, and the sunlight is AM1.5G. The sphere is far smaller than the wavelength, and a value for a range is a mean over photon energy.", "The lowest plasmon is taken as the first energy at which ε₁ rises through zero with an ε₂ under 2, or under 5 if that zero is sharp. The strongest peak of energy loss can lie far higher. Over 8 eV ε₁ often grazes zero, so the plasmon can be many eV wide, and another zero could have counted. Its energy hasn't been tested against measurement."], "structure": {"cell": {"a": 3.789, "b": 8.598, "c": 10.971}, "sites": [["Ca", "2a", 0, 0, 0], ["Mg", "2d", 0.5, 0, 0.5], ["Mg", "8l", 0, 0.1975, 0.3509], ["Zn", "4j", 0.5, 0, 0.2358]], "relaxed_in": "r²SCAN", "starting_structure": "a calculated one from the Alexandria database"}, "values": {"unscreened_plasma_energy_of_free_electrons_eV": 5.88, "least_unscreened_plasma_energy_over_polarisations_eV": 5.04, "polarisation_of_plasmon_and_onset": "along a", "lowest_plasmon_eV": 11.04, "interband_onset_eV": null, "reflectance_percent": {"450 nm": 75, "550 nm": 76, "633 nm": 75, "650 nm": 76}, "permittivity_at_633_nm": {"ε1": -19, "ε2": 19}, "interband_ε2": {"0.5 eV": 48, "0.75 eV": 40, "1 eV": 44, "1.25 eV": 39, "1.5 eV": 35, "2 eV": 19, "3 eV": 7.0, "5 eV": 1.5}, "plasmonic_quality_−ε1/ε2_at_633_nm": 0.96, "colour_CIELAB": {"L*": 90, "a*": -1, "b*": 0, "C*": 1}, "sunlight_absorbed_by_an_opaque_piece_percent": 24, "daylight_through_a_10_nm_film_percent": 21, "width_of_hyperbolic_range_eV": 0.0, "absorption_of_a_small_sphere_in_water_um2_per_um3": {"400 to 700 nm": 12, "700 to 1350 nm": 3.0}, "mean_interband_ε2_from_800_to_2500_nm": 41}, "ground_state": {"method": "r²SCAN", "program": "dft", "energy_above_hull_meV_per_atom": 13, "magnetic_order": "none"}, "notes_on_the_results": {"notes": ["The free electrons' plasma energy is 5.88 eV (6.5 along a, 6.0 along b and 5.0 along c). The plasmon is given for light polarised along a, where the crystal conducts best. With the transitions between bands, the lowest plasmon lies at 11.04 eV, where that polarisation's ε₁ rises through zero and ε₂, with the free electrons' part, is 0.19.", "For light polarised along a, the ε₂ of the transitions between bands is already over 1 at 0.3 eV, the lowest energy that is looked at, so no onset is given. A clear window, in which it stays under 1 just above the plasmon, is looked for only where the plasmon lies under 5 eV.", "At 633 nm, depending on the polarisation, it reflects 78% along a, 73% along b and 74% along c, a contrast of 5 points.", "The absorption of a small sphere of it in water has no strong, clear peak between 0.5 and 5 eV, but rises to 342 μm² per μm³ by 5 eV. The sphere's plasmon needs ε₁ near −3.5 and a small ε₂.", "From 0.86 eV to 1.08 eV, ε₁ is negative for one polarisation and positive for another. But to count as hyperbolic it has to be larger in size than ε₂ in both, and no such range is 0.05 eV wide. Within that stretch it comes nearest at 0.96 eV, where ε is −43 + 47i along a, −22 + 39i along b and 13 + 51i along c."]}, "run_times": {"this_property": ["r²SCAN single point with independent-particle optics (8 atoms, 375 k-points, 100 bands, k·p interpolation between the k-points): 91 s on 4 vCPUs (AMD EPYC)."]}}